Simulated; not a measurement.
{"formula": "CsKSe", "space_group": "Pnma", "property": "band gap", "method": {"name": "HSE06, without phonons or spin–orbit coupling, but for the values that name the coupling", "program": "dft", "known_error": "In our tests on 150 semiconductors to which it gave 1 to 4 eV, HSE06 missed the measured gap by 0.3 eV on average, and was up to about 1 eV too narrow in ionic ones."}, "notes": ["In our tests on 16 gaps under 4 eV, HSE06 with the coupling was 0.2 eV narrower than measured on average, and it can be 1 eV narrower in an ionic crystal."], "structure": {"cell": {"a": 8.775, "b": 5.34, "c": 9.617}, "sites": [["Cs", "4c", 0.0139, 0.25, 0.1858], ["K", "4c", 0.1499, 0.25, 0.5781], ["Se", "4c", 0.2768, 0.25, 0.8968]], "relaxed_in": "r²SCAN+rVV10", "starting_structure": "a calculated one from the Open Quantum Materials Database"}, "values": {"band_gap_eV": 3.19, "gap_type": "direct", "valence_top_at": "Γ", "conduction_bottom_at": "Γ", "least_direct_gap_eV": 3.19, "band_gap_with_spin_orbit_eV": 3.12}, "ground_state": {"method": "r²SCAN+rVV10", "program": "dft", "energy_above_hull_meV_per_atom": 0, "band_gap_eV": 2.77, "magnetic_order": "none"}, "notes_on_the_results": {"notes": ["The gap with spin–orbit coupling is HSE06's, less the 0.07 eV that the coupling takes from the gap in r²SCAN on this structure."]}, "run_times": {"this_property": ["HSE06 single point with band energies (12 atoms, 45 k-points, bands at 7 k-points): 56 s on 16 vCPUs (Intel Xeon).", "r²SCAN single point, 2 runs (12 atoms): 16 s (24 k-points) and 30 s (90 k-points) on 4 vCPUs (Intel Xeon).", "r²SCAN single point with band energies, 3 runs (12 atoms, 24 k-points): from 10 s (bands at 6 k-points) to 34 s (bands at 35 k-points) on 4 vCPUs (Intel Xeon), summing to 63 s.", "r²SCAN+SOC single point with band energies (12 atoms, 24 k-points, with a search for the band edges over many further k-points): 14 s on 16 vCPUs (Intel Xeon).", "Together these used 26 vCPU-minutes.", "Of these, the runs added for a study of the band edges with spin–orbit coupling (methods run: r²SCAN, r²SCAN+SOC) used 11 vCPU-minutes.", "A calculation may also rest on runs that weren't added for it."]}}